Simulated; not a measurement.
{"material": "amorphous SiO₂/largely crystalline HfO₂ with an oxide layer of 50% Mg and 50% U", "family": "dipole layers between amorphous silica and largely crystalline hafnia", "design": {"dopant": "U", "codopant": "Mg", "share": 50}, "added_cations_1e14_per_cm2": {"Mg": 3.63, "U": 3.63}, "method": "Learned potentials made this structure. NEP89 quenched the two films, and PET-MAD relaxed them, and then, with every mass set to 25 u, melted the middle of the stack at 5000 K, held it at 3200 K for 4.5 ps, cooled it to 1400 K in 9 ps and then to 100 K, and relaxed it. r²SCAN at 500 eV (PAW, Γ point, dipole correction) then relaxed it for up to 12 steps, towards 0.12 eV/Å. Atoms tagged 0 stayed where the potentials put them, and those tagged 2 moved as one body. The undoped stacks' and crystalline oxides' values were calculated beforehand in the DFT code, with the same PAW files. A threshold shift is the vacuum step of a blank, which is the same stack with a layer of HfO₂, less this stack's.", "check_against_measurements": "This method missed its check: for six elements, differences between mean shifts were 0.32 V off, where 0.25 was allowed and predicting no change gives 0.44. That supports a large change's direction, and not its size. The other quantities are unchecked. No measured shift was compared for U.", "limits": "There is no silicon channel, gate metal or fixed charge, and the layer was put at the interface by hand. The potentials have no explicit long-range electrostatics. PET-MAD's energies favour large dipoles more than r²SCAN's do, so it probably exaggerates differences between layers. The slab's free faces can set its gap. The melt's height is fixed by an assumed volume for each oxide, which the added thickness mostly repeats.", "note": "This is one small glass. Its step scatters from glass to glass by 0.6 to 1.2 V, depending on the layer, so only the mean of many is a prediction. A state's shares are as the DFT code divides it among the atoms, and another division would give other shares.", "zero_of_the_shifts": "The blank only adds HfO₂ to HfO₂, which should shift nothing, yet its vacuum step lies 0.26 ± 0.05 V from that of the stack with no layer, for an unknown cause. So the zero of these shifts is unsure by about that much, and those from the blank were mostly more negative than the measured ones.", "threshold_shift_of_all_cells_V": {"mean": -0.366, "standard_error": 0.068, "cells": 126, "mean_from_the_stack_with_no_layer": -0.092}, "r2SCAN": {"vacuum_step_hafnia_less_silica_eV": -0.101, "slab_gap_eV": 1.28, "highest_filled_state_shares": {"Si": 0.0, "O": 0.95, "Hf": 0.05, "Mg": 0.0, "U": 0.0}, "lowest_empty_state_shares": {"Si": 0.0, "O": 0.1, "Hf": 0.0, "Mg": 0.0, "U": 0.9}, "threshold_shift_V": -1.731, "largest_force_left_eV_per_angstrom": 1.059, "dopants": {"Mg": {"effective_coordination_number": 4.11, "oxygen_bond_angstrom": 2.024, "share_of_its_oxygens_on_Si": 0.32, "share_of_its_oxygens_on_Hf": 0.53}, "U": {"effective_coordination_number": 3.99, "oxygen_bond_angstrom": 1.986, "share_of_its_oxygens_on_Si": 0.18, "share_of_its_oxygens_on_Hf": 0.47}}, "Si_O_Si_bridges": 43, "oxygens_on_one_Si": 10, "O_O_bonds": 0}, "structure_from_the_learned_potentials": {"cell_angstrom": [10.5, 10.5, 29.0], "elements": "Si O O O O Si O Si O O O O O O O O Si O O O O Si Si O Si Si Si Si O O O O O O O O O Si O O O Si Si O O O Si O Si Si Si Si O O Si O O O O O O O Si Si O O Si Si O Si O O Hf O O O Hf O O Hf O Hf Hf Hf O O O Hf Hf Hf O O O O O O O O O O O Hf O Hf Hf O O O Hf Hf O Hf O Hf O O O O O Hf Hf O O O O O Hf O O O O Hf Hf O Hf O O O O O O O Hf Hf O Mg O O O U O O O O O U Mg O O Mg O O Mg U U O O O", "tags": "111110011001101000000000011101110111111111001001100110110110101100000001212111111121211212121212122122221121111111212222212221112212211122221222111111111111111111111111", "positions_angstrom": [[3.553, 0.084, 12.03], [8.48, 3.938, 10.99], [9.251, 9.141, 9.867], [5.98, 8.997, 15.288], [2.811, 1.535, 12.102], [8.188, 0.898, 6.735], [1.486, 5.811, 5.086], [5.911, 4.389, 12.719], [8.676, 2.711, 13.536], [5.612, 6.841, 7.082], [10.018, 4.666, 8.345], [8.419, 1.419, 11.277], [0.396, 5.128, 15.075], [2.063, 1.444, 7.706], [0.628, 7.862, 11.135], [3.98, 1.221, 5.757], [5.26, 0.381, 6.328], [0.76, 6.857, 7.401], [5.217, 0.581, 7.928], [10.128, 4.132, 5.839], [8.543, 2.496, 7.062], [6.962, 6.324, 7.881], [1.515, 7.2, 5.995], [6.756, 0.891, 5.923], [4.861, 9.972, 9.037], [0.842, 6.197, 13.914], [10.069, 1.368, 11.08], [8.01, 2.813, 12.073], [9.312, 0.175, 5.761], [3.935, 4.685, 15.302], [9.04, 6.365, 10.593], [7.645, 9.226, 12.352], [3.102, 7.544, 6.209], [1.086, 9.809, 16.495], [4.68, 1.992, 15.356], [10.463, 10.392, 11.698], [6.404, 9.528, 9.723], [1.577, 2.149, 13.001], [1.447, 10.018, 9.73], [10.385, 1.518, 9.462], [6.841, 5.525, 9.291], [0.538, 4.152, 16.366], [1.259, 4.335, 5.799], [4.125, 8.691, 8.344], [1.152, 5.741, 9.816], [7.865, 5.227, 7.016], [2.407, 1.551, 6.076], [0.242, 5.673, 12.46], [0.135, 6.317, 10.99], [0.943, 5.465, 8.222], [9.067, 4.085, 7.094], [7.888, 9.146, 9.017], [3.024, 4.622, 18.51], [0.387, 9.993, 7.625], [0.231, 9.269, 10.538], [3.598, 1.105, 18.21], [1.448, 0.438, 5.38], [8.595, 9.945, 16.612], [4.321, 4.564, 12.661], [7.754, 7.709, 8.314], [0.404, 2.491, 11.844], [8.077, 10.421, 8.08], [7.757, 5.365, 10.647], [3.222, 4.688, 13.86], [0.643, 8.482, 5.442], [5.111, 9.277, 6.004], [0.287, 9.986, 6.002], [4.492, 8.036, 6.887], [2.027, 2.975, 5.342], [0.948, 0.635, 8.626], [1.867, 4.512, 7.302], [2.127, 3.523, 13.63], [8.427, 9.81, 22.376], [8.659, 2.868, 20.241], [4.547, 9.803, 23.862], [6.085, 9.78, 20.119], [7.271, 2.746, 18.527], [6.383, 2.898, 12.097], [3.779, 9.709, 16.352], [2.005, 6.425, 18.586], [9.483, 9.846, 14.29], [4.889, 8.045, 19.802], [0.593, 1.049, 23.473], [2.5, 9.773, 18.139], [7.312, 1.061, 22.092], [8.871, 7.224, 15.977], [6.635, 5.525, 11.794], [5.844, 1.056, 23.486], [7.445, 6.485, 18.338], [3.184, 6.294, 22.382], [1.061, 8.458, 18.801], [1.738, 9.796, 23.9], [5.527, 3.819, 17.986], [4.547, 6.298, 23.863], [5.917, 6.19, 19.636], [1.739, 6.294, 23.9], [8.766, 1.293, 18.252], [6.992, 6.31, 23.914], [1.742, 2.795, 23.899], [0.917, 1.149, 14.054], [4.597, 4.554, 21.898], [0.595, 8.047, 23.477], [4.593, 1.051, 21.901], [0.594, 4.547, 23.476], [2.247, 2.624, 18.506], [6.254, 0.865, 18.122], [4.55, 2.806, 23.855], [8.569, 6.258, 20.233], [5.722, 4.297, 16.01], [10.021, 1.261, 19.802], [5.989, 2.708, 20.103], [4.925, 0.969, 19.782], [0.641, 3.035, 19.692], [9.834, 4.67, 19.682], [9.84, 1.061, 21.889], [3.45, 2.744, 20.248], [9.844, 8.055, 21.893], [4.597, 8.046, 21.904], [9.797, 9.81, 23.847], [5.844, 4.556, 23.488], [8.43, 6.31, 22.381], [2.59, 9.461, 12.568], [7.315, 8.058, 22.096], [6.993, 2.808, 23.908], [6.99, 9.808, 23.905], [8.916, 9.958, 20.173], [4.642, 4.495, 19.743], [3.48, 9.728, 20.089], [2.066, 1.046, 22.085], [9.798, 6.304, 23.854], [3.634, 7.849, 18.148], [8.428, 2.811, 22.377], [3.183, 9.797, 22.383], [0.322, 4.979, 17.765], [7.65, 9.854, 18.55], [8.84, 8.022, 18.391], [9.842, 4.558, 21.892], [2.07, 8.045, 22.092], [7.314, 4.563, 22.097], [2.066, 4.546, 22.086], [6.504, 4.402, 14.189], [9.8, 2.806, 23.849], [5.846, 8.054, 23.49], [3.182, 2.798, 22.378], [0.328, 7.721, 14.162], [10.043, 7.881, 19.977], [1.785, 3.173, 16.639], [8.226, 4.581, 18.277], [7.209, 0.642, 14.515], [5.168, 0.239, 15.306], [2.452, 6.115, 13.749], [6.282, 8.3, 18.143], [6.174, 6.114, 16.686], [9.884, 2.955, 16.123], [4.955, 0.138, 12.895], [10.31, 8.368, 16.575], [5.035, 7.81, 16.653], [0.673, 6.159, 20.004], [7.255, 2.691, 16.31], [0.945, 9.711, 13.575], [1.362, 7.092, 16.693], [1.174, 0.742, 18.808], [6.464, 0.033, 11.645], [8.739, 1.555, 15.355], [8.128, 8.477, 14.073], [4.203, 10.476, 10.428], [7.119, 7.028, 13.909], [3.463, 6.388, 20.274]]}, "structure_after_r2SCAN": {"cell_angstrom": [10.5, 10.5, 29.0], "elements": "Si O O O O Si O Si O O O O O O O O Si O O O O Si Si O Si Si Si Si O O O O O O O O O Si O O O Si Si O O O Si O Si Si Si Si O O Si O O O O O O O Si Si O O Si Si O Si O O Hf O O O Hf O O Hf O Hf Hf Hf O O O Hf Hf Hf O O O O O O O O O O O Hf O Hf Hf O O O Hf Hf O Hf O Hf O O O O O Hf Hf O O O O O Hf O O O O Hf Hf O Hf O O O O O O O Hf Hf O Mg O O O U O O O O O U Mg O O Mg O O Mg U U O O O", "tags": "111110011001101000000000011101110111111111001001100110110110101100000001212111111121211212121212122122221121111111212222212221112212211122221222111111111111111111111111", "positions_angstrom": [[3.568, 0.234, 11.943], [8.546, 4.067, 10.913], [9.236, 9.188, 9.897], [5.946, 9.172, 15.075], [2.854, 1.703, 11.87], [8.188, 0.898, 6.735], [1.486, 5.811, 5.086], [5.989, 4.704, 12.623], [8.696, 2.859, 13.437], [5.612, 6.841, 7.082], [10.018, 4.666, 8.345], [8.373, 1.548, 11.228], [0.425, 5.189, 14.886], [2.063, 1.444, 7.706], [0.673, 7.943, 11.116], [3.98, 1.221, 5.757], [5.26, 0.381, 6.328], [0.76, 6.857, 7.401], [5.217, 0.581, 7.928], [10.128, 4.132, 5.839], [8.543, 2.496, 7.062], [6.962, 6.324, 7.881], [1.515, 7.2, 5.995], [6.756, 0.891, 5.923], [4.861, 9.972, 9.037], [0.749, 6.342, 13.79], [10.037, 1.465, 11.024], [8.003, 2.982, 11.994], [9.312, 0.175, 5.761], [3.867, 4.975, 15.069], [9.11, 6.478, 10.376], [7.764, 9.274, 12.422], [3.102, 7.544, 6.209], [1.13, 9.772, 16.148], [4.702, 2.233, 15.13], [10.436, 10.52, 11.683], [6.406, 9.542, 9.738], [1.672, 2.377, 12.788], [1.44, 10.061, 9.746], [10.35, 1.534, 9.402], [6.826, 5.533, 9.285], [0.577, 4.23, 16.177], [1.259, 4.335, 5.799], [4.125, 8.691, 8.344], [1.186, 5.782, 9.798], [7.865, 5.227, 7.016], [2.407, 1.551, 6.076], [0.11, 5.791, 12.384], [0.153, 6.421, 10.911], [0.943, 5.465, 8.222], [9.067, 4.085, 7.094], [7.884, 9.151, 9.027], [3.17, 4.703, 18.243], [0.387, 9.993, 7.625], [0.214, 9.354, 10.58], [3.646, 1.231, 17.94], [1.448, 0.438, 5.38], [8.262, 9.848, 16.218], [4.423, 5.033, 12.483], [7.754, 7.709, 8.314], [0.4, 2.612, 11.718], [8.077, 10.421, 8.08], [7.841, 5.495, 10.575], [3.223, 5.03, 13.593], [0.643, 8.482, 5.442], [5.111, 9.277, 6.004], [0.287, 9.986, 6.002], [4.492, 8.036, 6.887], [2.027, 2.975, 5.342], [0.948, 0.635, 8.626], [1.867, 4.512, 7.302], [2.23, 3.821, 13.228], [8.528, 9.933, 22.114], [8.743, 2.946, 19.94], [4.647, 9.926, 23.6], [6.148, 9.9, 19.856], [7.366, 2.842, 18.27], [6.389, 3.205, 11.99], [3.809, 9.922, 16.092], [2.168, 6.461, 18.384], [9.597, 10.348, 14.211], [4.98, 8.138, 19.538], [0.693, 1.171, 23.211], [2.575, 9.915, 17.858], [7.412, 1.184, 21.83], [9.052, 6.959, 16.205], [6.842, 5.821, 11.793], [5.944, 1.179, 23.224], [7.577, 6.611, 18.003], [3.285, 6.417, 22.12], [1.09, 8.529, 18.465], [1.838, 9.919, 23.638], [5.634, 3.879, 17.736], [4.647, 6.42, 23.601], [6.021, 6.291, 19.323], [1.839, 6.416, 23.638], [8.844, 1.304, 17.904], [7.092, 6.432, 23.652], [1.842, 2.917, 23.637], [1.145, 1.473, 13.982], [4.697, 4.676, 21.636], [0.695, 8.169, 23.215], [4.693, 1.174, 21.639], [0.694, 4.669, 23.214], [2.308, 2.745, 18.268], [6.272, 0.992, 17.862], [4.65, 2.928, 23.593], [8.675, 6.382, 19.93], [5.593, 4.446, 15.806], [10.076, 1.349, 19.527], [6.098, 2.822, 19.858], [4.966, 1.11, 19.53], [0.719, 3.118, 19.452], [9.916, 4.774, 19.439], [9.94, 1.183, 21.627], [3.549, 2.846, 19.979], [9.944, 8.178, 21.631], [4.697, 8.168, 21.642], [9.897, 9.932, 23.585], [5.944, 4.679, 23.226], [8.53, 6.432, 22.119], [2.6, 9.679, 12.602], [7.415, 8.18, 21.834], [7.093, 2.93, 23.646], [7.09, 9.93, 23.643], [8.948, 10.126, 19.946], [4.794, 4.596, 19.502], [3.547, 9.85, 19.795], [2.166, 1.169, 21.823], [9.898, 6.427, 23.592], [3.688, 7.991, 17.896], [8.528, 2.933, 22.115], [3.283, 9.92, 22.121], [0.428, 5.078, 17.577], [7.642, 9.964, 18.342], [8.903, 8.255, 18.231], [9.942, 4.681, 21.63], [2.171, 8.167, 21.83], [7.415, 4.686, 21.835], [2.167, 4.668, 21.824], [6.542, 4.604, 14.106], [9.9, 2.929, 23.587], [5.946, 8.176, 23.228], [3.283, 2.92, 22.116], [0.164, 7.846, 14.151], [10.138, 7.946, 19.755], [1.839, 3.262, 16.393], [8.295, 4.673, 18.011], [7.19, 0.759, 14.177], [5.254, 0.478, 15.175], [2.353, 6.405, 13.52], [6.338, 8.401, 17.875], [6.133, 6.23, 16.471], [9.856, 3.124, 16.011], [4.99, 0.337, 12.775], [10.473, 8.223, 16.496], [5.048, 7.918, 16.4], [0.79, 6.264, 19.767], [7.28, 2.643, 16.033], [1.099, 10.027, 13.786], [1.572, 7.07, 16.458], [1.214, 0.825, 18.502], [6.635, 0.131, 11.715], [8.797, 1.636, 15.189], [8.181, 8.783, 14.228], [4.137, 10.496, 10.361], [7.402, 7.212, 14.068], [3.582, 6.499, 20.006]]}, "run_times": ["melt and quench of 2 cells with the learned potential PET-MAD, 64 runs (168 atoms): 2,465 to 4,937 s each on 4 vCPUs (AMD EPYC, Intel Xeon).", "r²SCAN relaxation, 128 runs (168 atoms): 427 to 2,432 s each on 16 vCPUs (AMD EPYC, Intel Xeon).", "HSE06 single point, 4 runs (168 atoms): 837 to 1,033 s each on 16 vCPUs (AMD EPYC)."]}